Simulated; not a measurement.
{"formula": "YbMn2O5", "space_group": "Pbam", "property": "magnetic ordering temperature, exchange couplings and magnons", "method": {"name": "r²SCAN linear response, with a classical Monte Carlo", "program": "The DFT code and UppASD 6.0.2", "known_error": "For each of ten metals of 3d elements in our tests, it gave too high an ordering temperature, by a factor of up to two, and for SrFeO₃ by four."}, "notes": ["The spins are turned slightly, with all the electrons free to relax, and the energy is mapped on E = −Σ J e·e over pairs of unit vectors, so a positive J favours parallel spins.", "The response is on a k-mesh of 324 points, with 332 empty bands and a smearing of 0.1 eV.", "The response leaves out the U with which the crystal was relaxed.", "The Curie–Weiss temperature is much rougher than an ordering temperature, and can have the wrong sign where couplings compete.", "An element's sites are numbered as they come in the structure.", "The remaining notes are on the crystal's structure and ground state.", "r²SCAN binds trivalent Yb too weakly, by about 0.6 eV for each Yb atom beyond its usual error, and divalent YbCl₂ by 0.4, in our tests against measurement. It also puts Yb's filled 4f levels too high, which narrows the gap of a compound of divalent Yb or closes it.", "The ground state's band edges weren't searched for again with spin–orbit coupling, so its gap with that may be too wide. The ground state's two gaps alone don't show whether spin–orbit coupling has inverted the bands.", "r²SCAN+U can choose the wrong magnetic order, or give one to a crystal that really has none."], "caution": "Some of these results are doubtful; see the notes after them.", "values": {"neel_temperature_K": null}, "structure": {"cell": {"a": 7.184, "b": 8.438, "c": 5.66}, "sites": [["Yb", "4g", 0.1333, 0.3293, 0], ["Mn", "4e", 0, 0, 0.2535], ["Mn", "4h", 0.0879, 0.6515, 0.5], ["O", "4f", 0, 0.5, 0.2686], ["O", "4g", 0.1634, 0.0572, 0], ["O", "4h", 0.1502, 0.0702, 0.5], ["O", "8i", 0.1083, 0.794, 0.2407]], "relaxed_in": "r²SCAN+U (U = 1.7 eV on Mn)", "starting_structure": "a measured one from the Crystallography Open Database"}, "ground_state": {"method": "r²SCAN+U", "program": "dft", "energy_above_hull_meV_per_atom": 0, "magnetic_order": "antiferromagnetic", "kind_of_order_is_decided_in_this_method": false}, "notes_on_the_results": {"notes": ["These values belong to the calculated collinear order, which may well not be the real one, and another order would have others. With no atom moved, an order that alternates from cell to cell lies 62 meV per Yb or Mn atom lower than the order that the search found.", "Because of the f moments of Yb, none of the figures below is given as a value.", "An oxide or a halide without a gap is often a false metal, whose couplings can be far from the real crystal's.", "In this calculation it is a metal. Its spins are Mn1 3.01 and Mn2 2.52 μB, with what they induce around them. The moment on Yb (0.81 μB) counts as induced, and not as a spin. Spin–orbit coupling is left out, and the functional describes the f moments of Yb badly, so what follows may be far from the truth.", "The chief couplings in meV, each with the first atom's number of such neighbours and how their spins lie: Mn1–Mn1 +0.5 (1 at 2.79 Å, parallel), +5.4 (1 at 2.87 Å, parallel); Mn2–Mn2 −2.2 (1 at 2.85 Å, parallel), +2.6 (2 at 3.96 Å, opposed), +2.5 (2 at 5.66 Å, parallel); Mn1–Mn2 +3.9 (2 at 3.32 Å, parallel), −13.5 (2 at 3.51 Å, opposed). They are chosen by strength, number and nearness, and the strongest left out is Mn2–Mn2 +1.3 (2 at 6.34 Å, parallel).", "All of one atom's couplings add up to: Mn1 +42.0, Mn2 +38.0 meV. In such a sum each counts as positive where it favours this order. The model fades them out between 7 and 14 Å, and each sum is of the faded ones, though the chief couplings are given whole. In the model, parallel spins lie 26 meV per spin above this order, with the structure held.", "In the model this order is stable against every small turn, so no spiral, canting or other order lies lower.", "In a classical Monte Carlo (UppASD) it orders at 85 K, against 155 K in mean field. The Curie–Weiss temperature is −47 K.", "Magnons, by UppASD's linear spin-wave theory without anisotropy: their band is 41 meV wide, and long waves travel at 7.0 km/s in the fastest direction and 4.9 in the slowest. The higher magnons would be broadened by the electrons' spin flips.", "The remaining notes are on the crystal's structure and ground state.", "The magnetic order is undecided, since the lowest states are too close to rank with confidence.", "The ground state's Fermi level lies about 0.2 eV below a gap of about 1.5 eV, with 4 holes between them for every 32 atoms.", "The crystal comes out as a metal with its U, which suits insulators: a U favours moments, and an order of charges or orbitals that would open a gap can be missed."]}, "run_times": {"this_property": ["r²SCAN single point (32 atoms, 48 k-points, spin-polarised, light settings): 80 s on 16 vCPUs (AMD EPYC).", "r²SCAN single point with exchange couplings (32 atoms, 324 k-points, spin-polarised): 9.4 h on 32 vCPUs (Intel Xeon).", "UppASD, classical Heisenberg Monte Carlo temperature scan with the model's ground state and spin waves (8 spins and 1,068 couplings per cell, supercells of some thousands of spins): 45 s on 16 vCPUs (AMD EPYC).", "Together these used 301 vCPU-hours."]}}